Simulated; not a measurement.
{"formula": "Cs2CoF6", "space_group": "Fm-3m", "property": "infrared spectrum", "method": {"name": "r²SCAN+U (U = 2.3 eV on Co), from the harmonic vibrations at Γ and the Born charges, with those charges from Berry phases, and with the electronic permittivity in HSE06", "program": "dft", "known_error": "In our tests of r²SCAN on 200 measured infrared and Raman lines of 41 crystals, half of the frequencies were within 1.6% and nine in ten within 7%, soft ones worst, but no intensity was compared with a measurement; none of those tests was on a magnet."}, "notes": ["In our tests HSE06's electronic permittivity was 5% below the measured one in MnO, and 7 to 25% below PBEsol+U's in four oxides.", "By symmetry, the optical modes are A1g + Eg + 2T2g, seen in Raman spectra alone; 3T1u, seen in infrared spectra alone; and T1g + T2u, seen in neither.", "Only a few kinds of bond are examined in naming a mode's motion, so it may also stretch others.", "The magnetic order has less symmetry than the atoms, and the modes are averaged over its domains, so any splitting that it causes is left out.", "The lines are at their harmonic, transverse frequencies. Stability away from Γ wasn't calculated. Intensities are areas, averaged over directions and for a mole of the formula as it's written. A relative one has the largest as 100, and is null where symmetry forbids the line. Only the main shares of the kinetic energy are given.", "The remaining notes are on the crystal's structure and ground state.", "In our tests on five chlorides and bromides, the gap in r²SCAN with a U was up to 1.5 eV too narrow. We have tested no fluoride, whose gap may be several eV too narrow.", "r²SCAN+U can choose the wrong magnetic order, or give one to a crystal that really has none."], "caution": "The crystal's structure or ground state is in some doubt; see the notes after the results.", "structure": {"cell": {"a": 8.906}, "sites": [["Cs", "8c", 0.25, 0.25, 0.25], ["Co", "4a", 0, 0, 0], ["F", "24e", 0.2012, 0, 0]], "relaxed_in": "r²SCAN+U (U = 2.3 eV on Co)", "starting_structure": "a measured one from the Crystallography Open Database"}, "values": {"infrared_active_lines": 3, "strongest_line_cm-1": 626, "its_intensity_km_per_mol": 958, "total_intensity_km_per_mol": 1208, "highest_polar_longitudinal_frequency_cm-1": 659, "lines": [{"frequency_cm-1": 66, "symmetry": "T2g", "relative_intensity": null, "raman_active": true, "kinetic_energy": "Cs 100%"}, {"frequency_cm-1": 89, "symmetry": "T1u", "relative_intensity": 20, "raman_active": false, "kinetic_energy": "Cs 39%, F 39%, Co 21%", "motion": "shifts CoF₆ groups"}, {"frequency_cm-1": 92, "symmetry": "T1g", "relative_intensity": null, "raman_active": false, "kinetic_energy": "F 100%", "motion": "turns CoF₆ groups"}, {"frequency_cm-1": 244, "symmetry": "T2u", "relative_intensity": null, "raman_active": false, "kinetic_energy": "F 100%", "motion": "bends CoF₆ groups"}, {"frequency_cm-1": 295, "symmetry": "T2g", "relative_intensity": null, "raman_active": true, "kinetic_energy": "F 100%", "motion": "bends CoF₆ groups"}, {"frequency_cm-1": 339, "symmetry": "T1u", "relative_intensity": 6, "raman_active": false, "kinetic_energy": "F 81%, Co 19%", "motion": "bends CoF₆ groups"}, {"frequency_cm-1": 462, "symmetry": "Eg", "relative_intensity": null, "raman_active": true, "kinetic_energy": "F 100%", "motion": "stretches Co–F antisymmetrically"}, {"frequency_cm-1": 570, "symmetry": "A1g", "relative_intensity": null, "raman_active": true, "kinetic_energy": "F 100%", "motion": "stretches Co–F symmetrically"}, {"frequency_cm-1": 626, "symmetry": "T1u", "relative_intensity": 100, "raman_active": false, "kinetic_energy": "F 53%, Co 47%", "motion": "stretches Co–F antisymmetrically"}]}, "ground_state": {"method": "r²SCAN+U", "program": "dft", "energy_above_hull_meV_per_atom": 0, "magnetic_order": "ferromagnetic", "kind_of_order_is_decided_in_this_method": false}, "notes_on_the_results": {"notes": ["The Born charges, as means over directions and each element's atoms, are 1.32 for Cs, 2.56 for Co and −0.87 for F. A line's dipole needn't follow from the mean Born charges, since their principal values run from −1.37 to −0.62 for F. A flat surface's strongest phonon polariton, at which the permittivity is −1, lies at 649 cm⁻¹.", "The remaining notes are on the crystal's structure and ground state.", "The magnetic order is undecided, since the lowest states are too close to rank with confidence.", "The gap depends on the order: in r²SCAN+U and on the same k-points, another state, with opposed spins and no net moment, has a gap that is 0.06 eV wider."]}, "run_times": {"this_property": ["r²SCAN+U finite-difference Γ-point phonons with their ground state (9 atoms, 108 k-points, spin-polarised): 66 s on 16 vCPUs (AMD EPYC).", "r²SCAN+U single point with Berry-phase polarisation, 6 runs (9 atoms, 5×5×5 k-mesh, spin-polarised): 12 to 33 s each on 4 vCPUs (AMD EPYC), summing to 2.8 min.", "r²SCAN+U single point with Berry-phase polarisation, 2 runs (9 atoms, 5×5×5 k-mesh, spin-polarised): 17 to 19 s each on 16 vCPUs (AMD EPYC).", "HSE06 single point (9 atoms, 3×3×3 k-mesh, spin-polarised): 37 s on 16 vCPUs (AMD EPYC).", "HSE06 DFPT permittivity and Born charges with their ground state (9 atoms, 3×3×3 k-mesh, further k-points of its own for the field's response, spin-polarised): 2.0 min on 16 vCPUs (AMD EPYC).", "Together these used 81 vCPU-minutes."]}}